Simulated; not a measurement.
{"material": "amorphous C₉₅H₅ at 3.457 g/cm³", "nominal_atomic_percent": {"C": 95.0, "H": 5.0}, "how_its_cells_were_made": "Learned potentials (NEPs) cooled 6 melts of about 104 atoms (starting temperature 4000 K) at 35 to 560 K/ps, at the stated density. Of several coolings of each, the amorphous one of lowest energy was annealed by the learned potential PET-MAD. The amorphous ones were 6 from NEP89. VASP, in r²SCAN+rVV10 without spin, then relaxed each glass's atoms at 0 K. Springs hindered gas molecules from forming while it was hot. The density is an input. So fast a quench leaves far more dangling bonds than a real film has, and the composition may really crystallise or unmix.", "cell": "Number 2 of 6. One cell's values scatter about the glass's.", "atoms_in_the_cell": {"C": 98, "H": 4}, "structure": {"method": "A learned potential's quench, last relaxed in r²SCAN+rVV10 by our DFT code.", "cubic_cell_side_angstrom": 8.278, "positions_angstrom": {"C": [[7.21, 2.17, 5.49], [4.19, 4.01, 3.64], [7.4, 5.55, 7.72], [3.84, 6.8, 2.6], [6.29, 1.0, 0.04], [5.91, 2.47, 1.9], [3.89, 2.63, 3.43], [3.64, 4.42, 4.98], [1.98, 6.14, 1.26], [2.52, 3.48, 5.64], [7.15, 0.16, 3.83], [5.98, 4.99, 4.84], [3.36, 5.78, 1.74], [2.91, 5.84, 4.92], [6.16, 2.13, 4.39], [6.53, 2.96, 3.18], [4.8, 7.54, 4.91], [8.06, 3.18, 2.84], [2.68, 0.78, 4.34], [7.39, 6.71, 1.66], [6.58, 1.19, 1.52], [0.09, 7.86, 8.09], [1.99, 6.3, 8.07], [2.19, 0.68, 0.1], [6.07, 5.17, 2.64], [1.0, 7.91, 5.54], [0.1, 7.82, 1.3], [4.17, 0.49, 4.1], [8.02, 1.12, 1.47], [4.15, 2.11, 0.41], [0.73, 3.3, 0.38], [2.07, 2.86, 0.91], [2.9, 7.76, 7.86], [0.52, 6.56, 7.51], [0.57, 5.78, 3.25], [5.97, 6.36, 7.45], [1.08, 0.85, 6.2], [1.58, 2.86, 4.55], [0.66, 3.78, 7.15], [6.02, 7.2, 1.78], [6.08, 0.23, 2.46], [5.25, 3.24, 6.61], [2.81, 2.04, 8.14], [6.01, 3.37, 0.71], [1.49, 7.01, 3.28], [7.39, 5.11, 5.4], [6.93, 2.38, 8.02], [4.78, 3.39, 8.06], [0.84, 0.85, 7.7], [7.35, 5.33, 0.87], [1.84, 4.47, 6.53], [0.41, 1.77, 2.58], [3.83, 6.81, 5.81], [0.45, 4.96, 4.52], [0.09, 4.23, 1.44], [4.93, 4.56, 5.82], [3.73, 8.12, 1.85], [4.58, 5.49, 0.83], [5.67, 6.57, 4.23], [4.19, 7.9, 0.42], [6.56, 7.41, 6.55], [1.15, 5.05, 2.05], [0.59, 3.66, 3.97], [5.22, 6.83, 0.48], [4.66, 0.73, 6.66], [6.0, 4.78, 1.23], [4.5, 2.06, 2.11], [5.28, 6.41, 2.84], [7.47, 6.12, 2.99], [3.35, 8.11, 6.51], [2.3, 0.43, 1.61], [5.73, 4.2, 3.6], [2.49, 2.1, 3.58], [7.09, 7.0, 4.15], [4.73, 5.67, 6.77], [6.75, 3.0, 6.69], [3.01, 2.27, 6.45], [4.66, 1.92, 4.56], [1.46, 7.48, 1.86], [1.37, 8.18, 4.16], [4.43, 2.1, 6.06], [7.58, 4.36, 6.75], [4.62, 0.64, 2.65], [7.51, 6.61, 5.55], [5.67, 0.02, 5.82], [4.86, 0.88, 8.12], [4.05, 4.84, 7.93], [0.39, 1.84, 5.07], [0.25, 0.91, 3.81], [0.03, 1.96, 0.2], [2.65, 5.09, 7.57], [1.48, 5.51, 5.49], [0.65, 6.67, 6.04], [2.82, 6.43, 3.57], [6.57, 0.87, 4.99], [1.86, 1.83, 2.21], [7.08, 8.23, 7.61], [2.52, 0.98, 5.87]], "H": [[3.73, 4.58, 2.83], [0.68, 2.83, 6.66], [1.88, 4.38, 2.46], [2.72, 3.67, 1.2]]}}, "density": {"method": "It's an input.", "g_per_cm3": 3.46}, "pressure": {"method": "The static pressure at that density, in r²SCAN+rVV10 by our DFT code.", "known_error": "It was within 1.5 GPa of VASP's in 19 films. It depends on the quench, and isn't a prediction of a deposited film's stress.", "caution": "Some of these results are doubtful; see the notes after them.", "gpa": 24.4, "notes_on_the_results": {"caution": ["At this density the quenched network is strongly compressed, so the values below aren't those of a film that is free of stress."]}}, "thermal_conductivity": {"method": "Calculated by the harmonic theory of Allen and Feldman, in r²SCAN+rVV10 without spin, by our plane-wave PAW DFT code. That relaxed the cell's atoms again at its volume, to 0.003 eV/Å, and found its force constants by perturbation theory, at 500 eV and the k-point (¼, ¼, ¼). They were interpolated to 4×4×4 wavevectors. The long-ranged forces of the Born charges are left out in this cell, where the filled and empty levels at that k-point, which may be a defect's, lie within 0.5 eV, and the levels there are smeared by 0.05 eV. A mode's diffusivity sums its couplings to the others by the heat flux, and we gave that sum's delta function a Gaussian's standard deviation of 3.3 meV, which is four spacings of the lower half of the modes. The modes have Bose–Einstein statistics, and the structure is frozen at every temperature. Anharmonicity, the long free paths of sound waves, any electrons' heat and a film's interfaces are left out.", "known_error": "It failed its check, and can read far too low. For 17 films of silicon nitride, silicon and carbon at room temperature, it gave a median 0.7 of the measured value, and 0.4 to 1.0 for eight in ten. It told them apart no better than one constant does. Hydrogenated silicon came out at a third of the measured value, and a bulk diamond-like carbon at under a tenth. Three carbon films read 0.8 to 1.5 at room temperature, and 0.4 to 0.9 at 100 K.", "cautions": ["Some of these results are doubtful; see the notes after them."], "at_300_k_w_per_m_k": 2.72, "along_x_y_and_z_at_300_k_w_per_m_k": [2.84, 2.42, 2.91], "by_temperature_w_per_m_k": {"100 K": 0.492, "150 K": 1.05, "200 K": 1.65, "250 K": 2.22, "300 K": 2.72, "400 K": 3.5, "500 K": 4.03, "600 K": 4.4}, "notes_on_the_results": {"cautions": ["In this cell, halving or doubling the Gaussian changes the value at 300 K by 25%.", "In this cell, halving or doubling the Gaussian changes the value at 100 K by 63%."]}}, "run_times": ["r²SCAN+rVV10 relaxation, perturbation theory and Allen–Feldman sums in our DFT code (102 atoms): 259 s on 16 vCPUs (AMD EPYC)."]}